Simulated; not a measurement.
{"material": "amorphous Fe₃₉Co₃₃B₂₈", "nominal_atomic_percent": {"B": 28.0, "Co": 33.0, "Fe": 39.0}, "how_its_cells_were_made": "The learned potential PET-OMat-S 1.0 cooled 4 melts of about 100 atoms (starting temperature 2500 to 2700 K) at 69 to 73 K/ps, with its pressure corrected to DFT's, to 45% of their starting temperature, and then to 300 K in a few ps. VASP, in r²SCAN at one k-point, with collinear spin from a ferromagnetic start, then relaxed each glass's atoms and volume at 0 K. So fast a quench leaves more disorder than a real glass has, and the composition may really crystallise or unmix.", "cell": "Number 2 of 4. One cell's values scatter about the glass's.", "atoms_in_the_cell": {"B": 28, "Co": 34, "Fe": 40}, "structure": {"method": "A learned potential's quench, relaxed in r²SCAN by VASP.", "cubic_cell_side_angstrom": 9.976, "positions_angstrom": {"B": [[9.38, 3.18, 7.9], [8.67, 9.74, 8.6], [4.47, 2.21, 5.54], [3.21, 2.68, 9.21], [7.04, 9.2, 3.77], [5.63, 7.04, 7.81], [6.22, 5.7, 8.83], [8.35, 4.41, 0.76], [7.53, 1.93, 5.92], [6.48, 3.08, 7.2], [0.64, 2.14, 4.05], [6.21, 2.64, 2.92], [1.07, 9.18, 3.12], [7.37, 0.15, 6.16], [1.75, 6.99, 6.05], [8.63, 4.6, 4.51], [3.38, 7.23, 2.97], [2.01, 6.4, 0.06], [1.38, 0.94, 6.81], [0.67, 1.44, 0.94], [0.44, 7.2, 9.81], [0.37, 4.01, 6.68], [6.71, 7.55, 3.4], [9.56, 7.26, 1.36], [6.25, 5.92, 2.96], [6.06, 7.01, 6.15], [6.44, 2.29, 8.82], [1.12, 4.96, 2.69]], "Co": [[8.78, 0.82, 0.47], [9.78, 3.33, 2.3], [7.43, 0.93, 2.46], [0.69, 9.28, 1.07], [8.24, 3.94, 6.36], [4.78, 1.44, 9.39], [9.51, 2.95, 9.87], [5.59, 8.89, 5.6], [6.34, 7.57, 9.66], [4.27, 2.19, 3.61], [4.96, 4.44, 2.94], [5.01, 7.04, 1.8], [2.78, 8.31, 4.57], [6.96, 2.72, 0.87], [0.33, 5.39, 0.92], [2.33, 8.55, 9.41], [1.72, 6.75, 8.07], [2.94, 8.96, 1.97], [4.08, 3.15, 1.21], [8.93, 8.54, 2.83], [4.63, 8.95, 7.96], [9.47, 9.77, 6.73], [9.87, 0.9, 2.69], [8.55, 8.44, 0.11], [7.74, 6.57, 1.82], [3.06, 0.81, 7.92], [9.87, 5.98, 6.05], [8.33, 6.16, 9.56], [2.67, 4.65, 9.13], [2.32, 2.43, 5.51], [2.46, 3.57, 3.17], [9.47, 6.0, 3.38], [7.52, 4.03, 8.75], [4.01, 3.01, 7.29]], "Fe": [[5.07, 1.01, 1.77], [1.19, 0.32, 4.86], [4.81, 6.62, 4.36], [8.41, 2.59, 4.13], [4.11, 6.53, 9.3], [3.08, 5.5, 1.62], [7.15, 8.7, 7.61], [2.62, 0.93, 0.34], [0.66, 0.53, 8.85], [7.97, 7.99, 5.35], [2.3, 1.12, 2.76], [6.7, 8.87, 1.66], [5.52, 5.05, 6.9], [0.58, 4.07, 4.65], [7.08, 5.76, 4.81], [1.36, 7.22, 2.38], [1.75, 3.24, 0.8], [7.7, 6.19, 7.28], [5.06, 3.92, 9.12], [6.1, 5.13, 0.85], [1.91, 8.9, 6.96], [4.51, 9.04, 0.33], [0.11, 5.06, 8.48], [6.7, 0.19, 9.54], [6.15, 1.03, 4.5], [8.66, 0.28, 4.58], [6.11, 3.38, 5.09], [7.48, 4.28, 2.76], [4.83, 9.03, 3.32], [3.89, 4.37, 5.05], [2.17, 5.93, 4.31], [0.35, 8.02, 4.84], [1.5, 2.74, 7.99], [3.82, 7.05, 6.5], [9.83, 2.07, 6.1], [9.55, 7.74, 7.8], [2.25, 4.91, 6.7], [3.62, 0.33, 5.56], [8.1, 1.61, 7.9], [5.67, 1.08, 7.03]]}}, "density": {"method": "The volume that VASP's r²SCAN gave after the learned potential's quench.", "known_error": "Against 31 measured amorphous metals it was 3% high on average, and its root-mean-square error in a change was 9%.", "g_per_cm3": 7.59}}